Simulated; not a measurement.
{"formula": "Y8GeTe4S3", "space_group": "R-3m", "property": "optical response and colour of a metal", "method": {"name": "r²SCAN+rVV10", "program": "dft", "known_error": "In our tests on 21 metals, its reflectance near 633 nm missed the measured one by 4 percentage points in the median, but by 19 to 28 in copper, TiN and AuAl₂, and in an earlier test by 38 in VN."}, "notes": ["The spectrum is that of independent particles, without local fields or spin–orbit coupling. The free electrons' damping isn't calculated, but taken as 0.1 eV. The transitions between bands are smeared by 0.1 eV, and their lifetimes, which would smooth peaks and dips, are left out.", "A reflectance is a flat surface's at normal incidence, and the colour is that of its mirror reflection in daylight. They and ε are means over polarisations. The film is free-standing and has that mean ε, and the sunlight is AM1.5G. The sphere is far smaller than the wavelength, and a value for a range is a mean over photon energy.", "The lowest plasmon is taken as the first energy at which ε₁ rises through zero with an ε₂ under 2, or under 5 if that zero is sharp. The strongest peak of energy loss can lie far higher. Over 8 eV ε₁ often grazes zero, so the plasmon can be many eV wide, and another zero could have counted. Its energy hasn't been tested against measurement."], "values": {"unscreened_plasma_energy_of_free_electrons_eV": 3.15, "least_unscreened_plasma_energy_over_polarisations_eV": 2.08, "polarisation_of_plasmon_and_onset": "across c", "lowest_plasmon_eV": 16.51, "interband_onset_eV": null, "reflectance_percent": {"450 nm": 28, "550 nm": 32, "633 nm": 40, "650 nm": 41}, "permittivity_at_633_nm": {"ε1": 0.11, "ε2": 11}, "interband_ε2": {"0.5 eV": 43, "0.75 eV": 27, "1 eV": 9.1, "1.25 eV": 5.1, "1.5 eV": 6.9, "2 eV": 9.6, "3 eV": 6.1, "5 eV": 7.9}, "colour_CIELAB": {"L*": 64, "a*": 4, "b*": 7, "C*": 8}, "sunlight_absorbed_by_an_opaque_piece_percent": 55, "daylight_through_a_10_nm_film_percent": 48, "width_of_hyperbolic_range_eV": 0.62, "absorption_of_a_small_sphere_in_water_um2_per_um3": {"400 to 700 nm": 21, "700 to 1350 nm": 12}, "mean_interband_ε2_from_800_to_2500_nm": 16}, "structure": {"cell": {"a": 8.19, "c": 20.983}, "sites": [["Y", "6c", 0, 0, 0.265], ["Y", "18h", 0.1657, 0.8343, 0.5965], ["Ge", "3a", 0, 0, 0], ["Te", "3b", 0, 0, 0.5], ["Te", "9d", 0.5, 0, 0.5], ["S", "9e", 0.5, 0, 0]], "relaxed_in": "r²SCAN+rVV10", "starting_structure": "a calculated one from the Alexandria database"}, "ground_state": {"method": "r²SCAN+rVV10", "program": "dft", "energy_above_hull_meV_per_atom": 24, "magnetic_order": "none"}, "notes_on_the_results": {"notes": ["The free electrons' plasma energy is 3.15 eV (3.6 across c and 2.1 along c). The plasmon is given for light polarised across c, where the crystal conducts best. That polarisation's ε₁ first rises through zero at 1.67 eV, but with an ε₂ of 5.8 that is too damped to count as a plasmon. The lowest zero that is sharp, or has little loss, is the plasmon at 16.51 eV.", "Up to 8 eV, the mean ε₂ of the transitions between bands has local peaks of 44 at 0.5 eV, 14 at 1.8 eV and 8.1 at 5.4 eV. For light polarised across c, the ε₂ of the transitions between bands is already over 1 at 0.3 eV, the lowest energy that is looked at, so no onset is given. A clear window, in which it stays under 1 just above the plasmon, is looked for only where the plasmon lies under 5 eV.", "At 633 nm, by axis, ε is 0.34 + 6.0i across c and −0.33 + 20i along c. Depending on the polarisation, it reflects 33% across c and 54% along c, a contrast of 21 points.", "Between 0.5 and 5 eV, a small sphere of it in water absorbs with its most prominent peak at 1.50 eV, where its cross-section for each volume is 22 μm² per μm³ and ε is −3.1 + 4.9i for the polarisation that absorbs most. By 5 eV that cross-section has risen further, to 38. The sphere's plasmon needs ε₁ near −3.5 and a small ε₂.", "From 0.80 eV to 1.42 eV the crystal is hyperbolic: ε₁ is negative for one polarisation and positive for another, and in both larger in size than ε₂. The loss matters least at 1.08 eV, where ε is −18 + 10i across c and 12 + 3.6i along c. Its lower end is set by the positive ε₁, and just beyond it ε is 6.8 + 6.9i along c. Its upper end is set by the negative ε₁, and just beyond it ε is −4.8 + 5.0i across c."]}, "run_times": {"this_property": ["r²SCAN+rVV10 single point with independent-particle optics (16 atoms, 196 k-points, 245 bands, k·p interpolation between the k-points): 70 s on 16 vCPUs (Intel Xeon)."]}}